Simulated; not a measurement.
{"formula": "RbBiZnSe3", "space_group": "P2_1/m", "property": "orbital make-up of the electronic states", "method": {"name": "r²SCAN+rVV10, with Löwdin's projections of the states", "program": "our DFT code", "known_error": "In our tests on 61 crystals, our DFT code and VASP agreed within 0.05 eV on a centre and 1 point on a share nine times in ten, but another choice of orbitals often changes a share by 10 to 60% of itself, and typically moves a centre by 0.1 eV, or by 0.3 for an early metal's d and 0.7 for a metal's p."}, "notes": ["Our DFT code projects the states on free atoms' orbitals, made orthogonal by Löwdin's method, and our own script averages over energy, so counts and shares are approximate.", "A shell's centre is the mean energy of the middle 80% of its filled states, over all its element's atoms, and its marks are the means around their 10% and 90% points. Its count includes its share of the bonds, so a formally empty shell has one too.", "In our tests against measurement (in arXiv:1505.05245 and arXiv:2007.11150), r²SCAN put the d states of Zn and Cd 1.6 to 3.2 eV too high.", "Energies are from the valence-band top, and states are counted down to −17 eV. A shell may have gaps between its marks, so its centre is a mean and needn't be a level. Weight in a distant band can pull a mark far out, and the centre too.", "The shares of the highest filled and the lowest empty state are means over any states that are degenerate with them. Those within 0.3 eV can differ, since a flatter band nearby can outweigh that state.", "The rest of the states lies in shells that aren't named, such as most elements' outer s, or in no orbital, as between the atoms. Most metals' empty p shells aren't projected on, so their neighbours' counts and shares take in part of that weight.", "These states are calculated without spin–orbit coupling, which would split Bi 6p, Rb 4p and Se 4p.", "The remaining notes are on the crystal's structure and ground state.", "Without spin–orbit coupling, the gap in r²SCAN+rVV10 of a compound of Pb, Bi or Po can be far wider than the real one, as it is in PbTe and Bi₂Te₃.", "With spin–orbit coupling a gap in r²SCAN+rVV10 is usually too narrow, so it needn't be nearer the real one than the gap without."], "values": {"filled_shells": {"Rb 4p": {"electrons_per_atom": 6.0, "centre_eV": -10.56, "lower_mark_eV": -10.7, "upper_mark_eV": -10.5}, "Bi 6s": {"electrons_per_atom": 2.0, "centre_eV": -9.83, "lower_mark_eV": -13.2, "upper_mark_eV": -3.0}, "Bi 6p": {"electrons_per_atom": 2.3, "centre_eV": null, "lower_mark_eV": null, "upper_mark_eV": -1.8}, "Zn 3d": {"electrons_per_atom": 10.0, "centre_eV": -6.38, "lower_mark_eV": -6.6, "upper_mark_eV": -6.1}, "Se 4p": {"electrons_per_atom": 4.9, "centre_eV": -1.82, "lower_mark_eV": -4.4, "upper_mark_eV": -0.5}}, "shares_within_0.3_eV_of_the_valence_band_top_percent": {"Se 4p": 85, "Bi 6s": 10, "Bi 6p": 1, "Zn 3d": 1, "the rest": 3}, "shares_within_0.3_eV_of_the_conduction_band_bottom_percent": {"Bi 6p": 57, "Se 4p": 17, "the rest": 25}, "shares_of_the_highest_filled_state_percent": {"Se 4p": 86, "Bi 6s": 10, "Zn 3d": 1, "Bi 6p": 1, "the rest": 3}, "shares_of_the_lowest_empty_state_percent": {"Bi 6p": 56, "Se 4p": 14, "the rest": 30}}, "structure": {"cell": {"a": 9.471, "b": 4.166, "c": 9.737, "beta": 106.75}, "sites": [["Rb", "2e", 0.1952, 0.25, 0.2388], ["Bi", "2e", 0.6648, 0.25, 0.1322], ["Zn", "2e", 0.0835, 0.25, 0.6088], ["Se", "2e", 0.118, 0.25, 0.8667], ["Se", "2e", 0.5474, 0.25, 0.8372], ["Se", "2e", 0.813, 0.25, 0.4721]], "relaxed_in": "r²SCAN+rVV10", "starting_structure": "a calculated one from the Alexandria database"}, "ground_state": {"method": "r²SCAN+rVV10", "program": "our DFT code", "energy_above_hull_meV_per_atom": 26, "magnetic_order": "none"}, "notes_on_the_results": {"notes": ["Part of Bi 6p lies far down, among the s bands, which pull its lower mark down to −10.8 eV, and can pull its centre too, which comes out at −3.65 eV, so neither is given as a value.", "The highest energy at which Rb 4p holds most of the states is −10.44 eV, and the next band begins 0.20 eV above that."]}, "run_times": {"this_property": ["Our DFT code, r²SCAN+rVV10 single point with density of states (12 atoms, 54 k-points, 468-point k-mesh for the density of states): 23 s on 16 vCPUs (AMD EPYC)."]}}